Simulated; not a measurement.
{"formula": "SrYPdSe3", "space_group": "Cmcm", "property": "band gap", "method": {"name": "HSE06, without phonons or spin–orbit coupling", "program": "dft", "known_error": "In our tests HSE06 closed several narrow gaps, of up to 0.3 eV, and an optical one of 0.75 eV. A zero can also be false where the real crystal has a lower symmetry."}, "notes": ["The calculation keeps the crystal's symmetry, so it could miss a gap that needs orbitals or charges to order, or atoms to pair."], "values": {"band_gap_eV": 0.0}, "structure": {"cell": {"a": 4.047, "b": 13.97, "c": 10.51}, "sites": [["Sr", "4c", 0, 0.2431, 0.25], ["Y", "4a", 0, 0, 0], ["Pd", "4c", 0, 0.5209, 0.25], ["Se", "4c", 0, 0.914, 0.25], ["Se", "8f", 0, 0.3594, 0.5623]], "relaxed_in": "r²SCAN", "starting_structure": "a calculated one from the Open Quantum Materials Database"}, "ground_state": {"method": "r²SCAN", "program": "dft", "energy_above_hull_meV_per_atom": 92, "band_gap_eV": 0.0, "magnetic_order": "none"}, "run_times": {"this_property": ["HSE06 single point with band energies (12 atoms, 81 k-points, bands at 11 k-points): 82 s on 16 vCPUs (Intel Xeon).", "HSE06 single point (12 atoms, 81 k-points): 93 s on 16 vCPUs (Intel Xeon).", "Together these used 47 vCPU-minutes."]}}